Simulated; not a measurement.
{"property": "binding energies and charge levels of a defect pair", "host": "bixbyite In₂O₃", "formula": "In2O3", "space_group": "Ia-3", "defect": "Zn on a site of In next to Zr on a site of In", "symbol": "Zn_In–Zr_In", "method": "The defects' values and the gaps are calculated by DFT, and not measured. The main ones are the hybrid HSE06's, with PBE0's and r²SCAN's beside them where those were obtained. The program is the DFT code, a plane-wave PAW code, at 420 eV, with one mean-value k-point in each supercell. In every functional the cell is held at r²SCAN's lattice, and the host's sites and the distances between them are r²SCAN's. At each charge r²SCAN relaxed many starts in the small cell (sites, bonds made or broken, spins and random moves), and the best of those in the main cell. HSE06 then relaxed the best few at the charges that might be stable, with further starts where a carrier might settle on one atom. PBE0, whose gap is wider, relaxed HSE06's lowest states again. Charged cells have Kumagai and Oba's correction (Phys. Rev. B 89, 195205), by our own code, with the static permittivity. Band edges are the perfect crystal's in the same functional, a hybrid's from a coarse mesh plus r²SCAN's change to a fine one, and they aren't shifted to the measured gap. As a check of the size, r²SCAN's lowest structures were relaxed again in the large cell. There is no spin–orbit coupling, dispersion term or vibrational energy. Each run's spin is collinear and fixed. Open shells with no net spin were tried only on dangling bonds in a covalent crystal, or where some moments had turned over by themselves. Holes on separate anions were mostly tried only with parallel spins, so their net spin is undecided.", "known_error": "Against 60 measured levels of pairs, most of them in Si and none a deep one in an oxide, this method's HSE06 missed by 0.09 eV on average and by at most 0.42, so close levels or spins may be in the wrong order, and 14 of the 60 came out metastable or at or beyond a band's edge. Against 18 measured binding energies HSE06 missed by 0.21 eV on average and by at most 0.74, nearly always binding too strongly. Other functionals' values weren't checked against measurements. Levels in wide-gap oxides and nitrides are probably less sure, since they move with the share of exact exchange. The large cell moved about 95% of r²SCAN's levels and bindings by 0.09 eV or less, though it tends to move a layered host's further. Searching 61 defects again, with three times the random moves, found a lower state in HSE06 for 5 of them, by 0.2 to 0.5 eV, and at 7 of 183 stable charges.", "definitions": "The two parts are nearest neighbours of their kinds of site, and an interstitial lies beside its partner or on an atom beside it. A binding energy is the separate parts' energy less the pair's, so it's positive where they attract. At a fixed charge the parts share it in the cheapest way that their counted states allow, which may leave a hole (h⁺) or an electron (e⁻) to the crystal. At a given Fermi level each has its own stable charge, and electrons come and go at that level. A neutral defect is the lowest of its neutral state and its charged ones with their carriers given to the crystal, at the band's edge or self-trapped. Each charge has the lowest sites, shape and spin that were found for it, so a level may join states on unlike sites. Levels are thermodynamic. Stable charges, structures and unlabelled values are HSE06's. A level at or just beyond an edge is of a localised state, and may lie inside the real gap, above all where HSE06's is too narrow. Another functional's values are for the same charges, from its own valence band, and may lie outside its own gap. They're left out where no such state was obtained in it, or its lowest isn't counted. A state isn't counted if a carrier has over 30% of its weight spread on the far half of the atoms, so shallow, hydrogen-like levels are missing, and such a donor or acceptor shows as charged across the gap. Nor is one in which the host breaks down at an extreme charge, by joining its anions with more holes than the parts bring or by further atoms leaving their sites, though most that have a milder charge's shape do count, as do most pairs with v_O at +2. Such states weren't searched in full. A state's energy is its cell's less the perfect cell's, with its electrons exchanged at the valence band's top and no reservoir for its atoms. Its nearest atoms are in Å from its middle. An atom's moment is the spin in its share of the cell, which can be a neighbour's dangling bond's. A small v is a vacancy.", "notes_with_values_in_HSE06_unless_they_name_another_method": ["Some of these results are doubtful; see the notes after them."], "band_gap_eV": {"HSE06": 2.6, "PBE0": 3.3, "r2SCAN": 1.66}, "binding_energies": {"at_fixed_charge": [{"reaction": "Zn_In(+1) + Zr_In(+1) → Zn_In–Zr_In(+2)", "doubt": "Undecided, since in HSE06 it would move by -0.9 eV with the rearranged states that aren't counted.", "binding_eV": {"HSE06": -0.25, "PBE0": -0.25, "r2SCAN": -0.24, "r2SCAN_in_the_large_cell": -0.21}}, {"reaction": "Zn_In(0) + Zr_In(+1) → Zn_In–Zr_In(+1)", "binding_eV": {"HSE06": 0.18, "PBE0": 0.19, "r2SCAN": 0.13, "r2SCAN_in_the_large_cell": 0.13}}, {"reaction": "Zn_In(-1) + Zr_In(+1) → Zn_In–Zr_In(0)", "binding_eV": {"HSE06": 0.48, "PBE0": 0.48, "r2SCAN": 0.48, "r2SCAN_in_the_large_cell": 0.47}}], "by_fermi_level_in_HSE06": [{"fermi_level": "the host's own trapped hole's", "reaction": "Zn_In(+1) + Zr_In(+1) → Zn_In–Zr_In(+2)", "doubt": "Undecided, since in HSE06 it would move by -1.5 eV with the rearranged states that aren't counted.", "binding_eV": {"HSE06": -0.25}}, {"fermi_level": "mid-gap", "reaction": "Zn_In(-1) + Zr_In(+1) → Zn_In–Zr_In(0)", "binding_eV": {"HSE06": 0.48}}, {"fermi_level": "the conduction band's bottom", "reaction": "Zn_In(-1) + Zr_In(+1) → Zn_In–Zr_In(0)", "binding_eV": {"HSE06": 0.48}}], "between_neutral_defects_in_HSE06": {"binding_eV": {"HSE06": 2.27}, "with_their_carriers_in_the_crystal": ["Zr_In(+1)"]}}, "stable_charges_in_HSE06": [2, 1, 0], "charge_transition_levels": [{"transition": "(+2/+1)", "above_valence_band_eV": {"HSE06": 0.17, "PBE0": 0.55, "r2SCAN": -0.37, "r2SCAN_in_the_large_cell": -0.33}, "below_conduction_band_in_HSE06_eV": 2.43}, {"transition": "(+1/0)", "above_valence_band_eV": {"HSE06": 0.51, "PBE0": 0.89, "r2SCAN": 0.17, "r2SCAN_in_the_large_cell": 0.17}, "below_conduction_band_in_HSE06_eV": 2.09}], "parts_alone": {"Zn_In": {"stable_charges_in_HSE06": [1, 0, -1], "charge_transition_levels": [{"transition": "(+1/0)", "above_valence_band_eV": {"HSE06": 0.6, "PBE0": 0.99, "r2SCAN": 0.01, "r2SCAN_in_the_large_cell": 0.01}, "below_conduction_band_in_HSE06_eV": 2.0}, {"transition": "(0/-1)", "above_valence_band_eV": {"HSE06": 0.81, "PBE0": 1.18, "r2SCAN": 0.52, "r2SCAN_in_the_large_cell": 0.52}, "below_conduction_band_in_HSE06_eV": 1.79}]}, "Zr_In": {"stable_charges_in_HSE06": [1], "charge_transition_levels": []}}, "states": [{"method": "HSE06", "charge": 2, "stable_for_fermi_levels_eV": [0.0, 0.17], "net_spin_μB": 2, "structure": "One Zn lies on a 6-fold site of In, with 4 O at 1.97 to 2.10 Å. One Zr lies on a 6-fold site of In, with 6 O at 2.07 to 2.19 Å. Those two atoms are 3.69 Å apart. Its largest moments, in μB, are 0.82 on O and 0.81 on O.", "energy_eV": {"HSE06": 3693.043}, "of_which_Kumagai_Oba_correction_eV": 0.438, "nearest_atoms": ["Zn 0.18 1.33 1.27", "Zr -0.18 -1.33 -1.27", "O 1.32 0.07 2.26", "O -0.91 0.00 0.20", "O 1.33 -2.24 -0.19", "O 1.33 -0.42 -2.35", "O -1.24 2.27 2.48", "O -0.87 -2.62 -2.76", "O 1.59 2.28 0.04", "O -1.36 -2.73 -0.09", "O -1.38 0.06 -2.46", "O -1.13 2.85 -0.35", "O 1.49 2.88 2.90"], "next_state_found": {"method": "HSE06", "higher_by_eV": {"HSE06": 0.08}, "net_spin_μB": 2, "structure": "One Zn lies on a 6-fold site of In, with 5 O at 2.01 to 2.24 Å. One Zr lies on a 6-fold site of In, with 6 O at 2.06 to 2.19 Å. Those two atoms are 3.72 Å apart. Its largest moments, in μB, are 0.82 on O and 0.81 on O."}}, {"method": "HSE06", "charge": 1, "stable_for_fermi_levels_eV": [0.17, 0.51], "net_spin_μB": 1, "structure": "One Zn lies on a 6-fold site of In, with 5 O at 2.05 to 2.18 Å. One Zr lies on a 6-fold site of In, with 6 O at 2.06 to 2.19 Å. Those two atoms are 3.69 Å apart. Its largest moments, in μB, are 0.83 on O.", "energy_eV": {"HSE06": 3693.217}, "of_which_Kumagai_Oba_correction_eV": 0.086, "nearest_atoms": ["Zn 0.14 1.38 1.22", "Zr -0.14 -1.38 -1.22", "O -0.86 -0.13 0.27", "O 1.32 0.09 2.28", "O 1.38 -0.47 -2.29", "O 1.38 -2.29 -0.14", "O -0.85 -2.66 -2.72", "O -1.00 2.66 -0.10", "O 1.75 2.26 0.05", "O -1.24 2.25 2.65", "O -1.33 0.03 -2.40", "O -1.32 -2.81 -0.05", "O 1.52 2.86 2.95"], "next_state_found": {"method": "HSE06", "higher_by_eV": {"HSE06": 0.06}, "net_spin_μB": 1, "structure": "One Zn lies on a 6-fold site of In, with 6 O at 2.08 to 2.47 Å. One Zr lies on a 6-fold site of In, with 6 O at 2.01 to 2.21 Å. Those two atoms are 3.98 Å apart. Its largest moments, in μB, are 0.45 on O and 0.42 on O."}}, {"method": "HSE06", "charge": 0, "stable_for_fermi_levels_eV": [0.51, 2.6], "net_spin_μB": 0, "structure": "One Zn lies on a 6-fold site of In, with 6 O at 2.10 to 2.36 Å. One Zr lies on a 6-fold site of In, with 6 O at 2.04 to 2.20 Å. Those two atoms are 3.37 Å apart.", "energy_eV": {"HSE06": 3693.728}, "of_which_Kumagai_Oba_correction_eV": 0, "nearest_atoms": ["Zn 1.27 -1.11 -0.02", "Zr -1.27 1.11 0.02", "O 0.16 0.47 1.33", "O -0.24 2.67 -0.89", "O 2.20 -2.47 -1.33", "O -2.39 2.65 0.93", "O -0.16 -0.03 -1.40", "O -0.18 -2.34 0.97", "O -2.84 0.43 -1.26", "O 2.57 -2.00 1.42", "O 2.61 0.29 -0.94", "O -2.50 -0.06 1.42"], "next_state_found": {"method": "HSE06", "higher_by_eV": {"HSE06": 0.08}, "net_spin_μB": 0, "structure": "One Zn lies on a 6-fold site of In, with 6 O at 2.07 to 2.54 Å. One Zr lies on a 6-fold site of In, with 6 O at 2.00 to 2.22 Å. Those two atoms are 3.98 Å apart."}}], "search": {"charges_tried": [-2, -1, 0, 1, 2], "r2SCAN_relaxations_in_the_small_cell": 283, "r2SCAN_relaxations_in_the_main_cell": 25, "HSE06_relaxations": 16}, "host_crystal": {"lattice": "relaxed in r²SCAN", "primitive_cell_Å": ["5.0785 5.0785 5.0785", "5.0785 -5.0785 -5.0785", "-5.0785 5.0785 -5.0785"], "atoms_Å": ["In 0.0000 0.0000 0.0000", "In 0.0000 5.0785 0.0000", "In 0.0000 0.0000 -5.0785", "In 5.0785 0.0000 0.0000", "In -2.1945 5.0785 -2.5393", "In 7.2731 0.0000 -2.5393", "In 2.1945 0.0000 -2.5393", "In 2.8840 5.0785 -2.5393", "In 2.5393 2.8840 0.0000", "In 2.5393 2.1945 -5.0785", "In 7.6178 2.1945 0.0000", "In -2.5393 2.8840 -5.0785", "In 0.0000 2.5393 -7.2731", "In 5.0785 2.5393 2.1945", "In 5.0785 2.5393 -2.8840", "In 0.0000 2.5393 -2.1945", "O 0.9685 1.4232 -3.7361", "O 4.1100 3.6553 -1.3424", "O -0.9685 3.6553 -3.7361", "O 6.0471 1.4232 -1.3424", "O 0.9685 8.7339 -1.3424", "O 4.1100 -3.6553 -3.7361", "O -0.9685 6.5017 -1.3424", "O 6.0471 -1.4232 -3.7361", "O 1.3424 6.0471 -3.6553", "O 3.7361 -0.9685 -1.4232", "O 1.3424 4.1100 -1.4232", "O 3.7361 0.9685 -3.6553", "O 3.7361 6.0471 3.6553", "O 1.3424 -0.9685 -8.7339", "O 3.7361 4.1100 1.4232", "O 1.3424 0.9685 -6.5017", "O 1.4232 6.4210 0.9685", "O 3.6553 -1.3424 -6.0471", "O 3.6553 6.4210 -0.9685", "O 1.4232 -1.3424 -4.1100", "O 3.6553 3.7361 -4.1100", "O 1.4232 1.3424 -0.9685", "O 1.4232 3.7361 -6.0471", "O 3.6553 1.3424 0.9685"], "static_permittivity_in_r2SCAN_xx_yy_zz": [10.5, 10.5, 10.5], "supercells": {"small": {"atoms": 80, "nearest_image_Å": 10.2}, "main": {"atoms": 160, "nearest_image_Å": 14.4, "matrix": [[-1, 1, 0], [-1, -1, -2], [-1, -2, -1]], "k_point": [-0.02, 0.52, -0.25]}, "large": {"atoms": 320, "nearest_image_Å": 17.6}}}, "notes_on_the_results": {"notes_with_values_in_HSE06_unless_they_name_another_method": ["Zn_In(+1) has a state in which atoms of the host have joined or left their sites to take the further holes, which isn't counted. It would lie under the less positive charges for a Fermi level below 1.16 eV. The state that is given lies 0.91 eV above it.", "Zn_In(+2) has a state in which atoms of the host have joined or left their sites to take the further holes, which isn't counted. It would lie under the less positive charges for a Fermi level below 1.01 eV.", "In HSE06 the host traps a hole by itself, 0.11 eV from the band's edge, so a further one that a defect holds no more than 0.05 eV deeper isn't counted."]}, "run_times": ["search of many r²SCAN relaxations, four at a time, in the small cell, 8 runs (80 atoms): 534 to 2,324 s each on 16 vCPUs (AMD EPYC).", "r²SCAN relaxation, in the main cell, 26 runs: 64 to 406 s each on 8 vCPUs (AMD EPYC).", "HSE06 band edges, in the primitive cell (40 atoms): 15 s on 32 vCPUs (AMD EPYC).", "r²SCAN band edges, in the primitive cell, 2 runs (40 atoms): 7 to 12 s each on 32 vCPUs (AMD EPYC).", "HSE06 relaxation, in the main cell, 17 runs: 6 to 37 s each on one H100.", "r²SCAN relaxation, in the large cell: 54 s on 32 vCPUs (AMD EPYC).", "r²SCAN relaxation, in the large cell, 3 runs: 7 to 12 s each on one H100.", "PBE0 relaxation, in the main cell, 4 runs: 7 to 12 s each on one H100.", "PBE0 band edges, in the primitive cell (40 atoms): 12 s on 32 vCPUs (AMD EPYC)."]}